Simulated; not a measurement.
{"title": "Cu dissolved in Os", "series": ["Cu in elemental metals, on the host's site", "Guests in Os, on the host's site"], "method": "Plane-wave PAW DFT in our DFT code, in a neutral periodic cell of the ideal crystal, of fixed size, at 0 K, with no zero-point energy or spin–orbit coupling. The learned potential PET-OMat-S 1.0 proposed starting structures, and gives none of the values. r²SCAN relaxed them with quicker settings: a 3×3×2 k-mesh, a smearing of 0.2 eV, coarser grids, larger cores for a host's late metals, and plane waves that fade out around 390 eV. r²SCAN's energies are single points at those structures, on a 6×6×5 mesh (interpolated from a coarser one) with that cutoff at 570 eV and a search for lower electronic and magnetic states, and are extrapolated from a smearing of 0.1 eV to none. PBEsol, RPBE and optB86b-vdW gave single points on the coarse mesh, with spin only where r²SCAN has moments and with those structures stretched to each one's own lattice, and take r²SCAN's correction for the mesh.", "definitions": "A solution energy is that of putting one guest atom in the crystal, and is positive where that costs energy. The guest comes from face-centred cubic Cu. A removed host atom joins the host. A relaxation volume is by how much the defect would swell the crystal at a fixed shape (which the bulk modulus also assumes), from the cell's pressure. The strain energy is roughly what that swelling would take off the solution energy, and hasn't been taken off. A route's highest saddle includes the making of any vacancy, and so is its activation energy in equilibrium, along its easiest direction. Routes and sites that aren't listed aren't compared, and may be lower.", "known_errors": "These solution energies haven't been checked against measurements. In metals, solutes' activation energies by vacancies were on average 6% off the measured ones, and their differences 74%. That misses our mark for the differences. In tests, a final mesh 1.6 times as dense moved 9 solution energies by 0.03 eV on average (0.9% of their size, and 0.06 eV at most). Cells of twice the size moved 15 solution energies by 0.05 eV on average (1.4% of their size, and 0.19 eV at most). VASP in our DFT code's place moved 9 solution energies by 0.01 eV on average (0.3% of their size, and 0.03 eV at most).", "host": {"name": "Os", "structure": "hexagonal close-packed", "space_group": "P6_3/mmc (194)", "r²SCAN lattice constants, Å": [2.738, 2.738, 4.318], "r²SCAN bulk modulus, GPa": 427, "supercell": "96 sites, at least 10.95 Å from their images"}, "sites": {"on the Os site": {"solution energy, eV": {"r²SCAN": 1.41, "PBEsol": 1.42, "RPBE": 1.35, "optB86b-vdW": 1.37}, "agreement": "r²SCAN, PBEsol, RPBE and optB86b-vdW put it from 1.35 to 1.42 eV, a spread of 5% of r²SCAN's value.", "in r²SCAN": {"guest's nearest atoms' distances, Å": {"Os": [2.68, 2.68, 2.68, 2.68, 2.68, 2.68, 2.75, 2.75, 2.75, 2.75, 2.75, 2.75]}, "guest's Bader charge, e": 0.21, "guest's Bader volume, Å³": 10.1, "guest's moment, μB": 0.0, "relaxation volume, Å³": -1.5, "those distances in the perfect crystal, Å": {"Os": [2.68, 2.68, 2.68, 2.68, 2.68, 2.68, 2.74, 2.74, 2.74, 2.74, 2.74, 2.74]}, "guest's distance from the site, Å": 0.0, "largest move of a host atom, Å": 0.02, "strain energy of the fixed cell, eV": 0.0, "atoms around the guest (x y z from it, Å)": "Os -1.36 -0.79 -2.18; Os 1.36 -0.79 2.18; Os 1.36 -0.79 -2.18; Os -1.36 -0.79 2.18; Os 0.00 1.57 2.18; Os 0.00 1.57 -2.18; Os -1.37 -2.38 0.00; Os 1.37 -2.38 0.00; Os -2.75 0.00 0.00; Os 2.75 0.00 0.00; Os 1.37 2.38 0.00; Os -1.37 2.38 0.00"}}}, "compared": {"each route's highest saddle over the guest on its lowest site, eV": {"by vacancies": {"r²SCAN": 5.8, "PBEsol": 6.04, "RPBE": 5.47, "optB86b-vdW": 5.75}}}, "run_times": ["r²SCAN relaxation of the perfect supercell, in our DFT code (96 atoms): 90 s on 16 vCPUs (AMD EPYC).", "r²SCAN single points at the full cutoff, on the fine mesh with a search for lower electronic states, and on the coarse mesh, in our DFT code, 2 runs (96 atoms): 1,762 to 2,267 s each on 16 vCPUs (AMD EPYC).", "single points in PBEsol, RPBE, optB86b-vdW, in our DFT code, 2 runs (96 atoms): 238 to 389 s each on 8 vCPUs (AMD EPYC).", "relaxations of a reference crystal or molecule in each functional, in our DFT code, 4 runs (1 to 2 atoms): 6 to 20 s each on 8 vCPUs (AMD EPYC).", "a search for single sites' forms with the learned potential PET-OMat-S 1.0, which only proposes structures (96 atoms): 33 s on 4 vCPUs (Intel Xeon).", "r²SCAN relaxations of one site, in our DFT code (96 atoms): 165 s on 8 vCPUs (AMD EPYC)."]}